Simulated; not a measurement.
{"formula": "Au3In2Sn2", "space_group": "C2/m", "property": "orbital make-up of the electronic states", "method": {"name": "r²SCAN, with Löwdin's projections of the states", "program": "our DFT code", "known_error": "In our tests on 61 crystals, our DFT code and VASP agreed within 0.05 eV on a centre and 1 point on a share nine times in ten, but another choice of orbitals often changes a share by 10 to 60% of itself, and typically moves a centre by 0.1 eV, or by 0.3 for an early metal's d and 0.7 for a metal's p."}, "notes": ["Our DFT code projects the states on free atoms' orbitals, made orthogonal by Löwdin's method, and our own script averages over energy, so counts and shares are approximate.", "A shell's centre is the mean energy of the middle 80% of its filled states, over all its element's atoms, and its marks are the means around their 10% and 90% points. Its count includes its share of the bonds, so a formally empty shell has one too.", "Energies are from the Fermi level, and states are counted down to −12 eV, or −17 for In 5s, In 5p, Sn 5s and Sn 5p. A shell may have gaps between its marks, so its centre is a mean and needn't be a level. Weight in a distant band can pull a mark far out, and the centre too.", "Densities of states are of both spins, and are converged to about 5%, except beside narrow peaks and in dips. Those at the Fermi level are averaged over about 0.1 eV, so beside a steep edge they take in its tail.", "The rest of the states lies in shells that aren't named, such as most elements' outer s, or in no orbital, as between the atoms. Most metals' empty p shells aren't projected on, so their neighbours' counts and shares take in part of that weight.", "These states are calculated without spin–orbit coupling, which would split Au 5d, In 5p and Sn 5p."], "values": {"filled_shells": {"Au 5d": {"electrons_per_atom": 9.6, "centre_eV": -5.1, "lower_mark_eV": -6.4, "upper_mark_eV": -3.8}, "In 5s": {"electrons_per_atom": 1.4, "centre_eV": -5.26, "lower_mark_eV": -7.8, "upper_mark_eV": -1.4}, "In 5p": {"electrons_per_atom": 2.0, "centre_eV": -3.16, "lower_mark_eV": -7.6, "upper_mark_eV": -0.5}, "Sn 5s": {"electrons_per_atom": 1.7, "centre_eV": -7.01, "lower_mark_eV": -9.8, "upper_mark_eV": -1.8}, "Sn 5p": {"electrons_per_atom": 2.5, "centre_eV": -3.39, "lower_mark_eV": -7.1, "upper_mark_eV": -0.5}}, "states_at_the_fermi_level_per_eV_per_atom": 0.36, "mean_states_per_eV_per_atom_in_ranges_from_the_fermi_level": {"−1.5 to 0 eV": 0.41, "−0.3 to 0 eV": 0.38, "0 to 0.3 eV": 0.34, "0 to 1.5 eV": 0.37}, "shares_at_the_fermi_level_percent": {"Sn 5p": 35, "In 5p": 31, "Au 5d": 9, "In 5s": 8, "Sn 5s": 6, "the rest": 11}, "states_at_the_fermi_level_per_eV_per_atom_of_its_element": {"Au 5d": 0.074, "In 5s": 0.1, "In 5p": 0.38, "Sn 5s": 0.082, "Sn 5p": 0.45}}, "structure": {"cell": {"a": 13.158, "b": 4.295, "c": 6.753, "beta": 118.8}, "sites": [["Au", "2a", 0, 0, 0], ["Au", "4i", 0.2529, 0, 0.2717], ["In", "4i", 0.1083, 0, 0.4818], ["Sn", "4i", 0.373, 0, 0.0342]], "relaxed_in": "r²SCAN", "starting_structure": "a calculated one from the Alexandria database"}, "ground_state": {"method": "r²SCAN", "program": "our DFT code", "energy_above_hull_meV_per_atom": 60, "magnetic_order": "none"}, "notes_on_the_results": {"notes": ["Within 1.5 eV of the Fermi level the density of states, per eV and atom and averaged over about 0.1 eV, is highest (0.45) at the upper end of that range. Within 1.5 eV of the Fermi level it is lowest (0.32) at +0.35 eV."]}, "run_times": {"this_property": ["Our DFT code, r²SCAN single point with density of states (7 atoms, 486 k-points, 2,816-point k-mesh for the density of states): 61 s on 16 vCPUs (Intel Xeon)."]}}